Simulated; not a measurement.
{"series": "Decomposition of Nb(L)4 in the gas", "what_changes": "the ligand L", "about": "These values are gathered from the members' own records, and the series may have further members that aren't given here. A pair of members is compared in the methods that have both. The methods disagree on it if two put it in opposite orders, each by more than any stated margin, and it's otherwise too close to tell if one is within that margin. Signs are counted likewise. A percentage is null where the mean size is within the margin. Agreement between methods doesn't show that they're right.", "quantities": [{"quantity": "log10 of the forward rate per second of the first step of decomposition, or of a ceiling on it, at 300 °C", "methods_and_checks": ["Single points in Gaussian bases in the DFT code, on PBE0-D3(BJ) structures, for the single steps that a search with the learned potential OrbMol-v2 found likeliest. Saddles have transition-state theory's rates, and bonds that break without one a ceiling, from rejoining at every collision. The rates are for 10 Pa of the vapour in 100 Pa of N2, and are forward ones alone, so less is lost where the products rejoin. Surfaces, chains and routes of several steps aren't counted, and can be far faster. Against 5 measured rates of silanes' and aluminium alkyls' eliminations at high pressure, the rates were off by a mean factor of 18.1 in ωB97M-V, 19.8 in PBE0-D3(BJ) and 86.0 in r²SCAN-D4. As free-energy barriers, in ωB97M-V, 8 differences between them of over 0.2 eV (0.68 on average) were 29% off, and 100% had the right sign. So ωB97M-V missed our pass mark (tenfold, with differences under 50% off and 85% right in sign). No transition metal's rate was checked, nor the slowing at low pressure."], "members": [{"member": "NbBr4", "note": "In ωB97M-V at 300 °C the fastest is NbBr4 → NbBr3 + Br, which has only a ceiling. It's for single molecules, with no oligomer counted.", "ωB97M-V": -13.0, "PBE0-D3(BJ)": -14.5, "r²SCAN-D4": -15.5, "ωB97M(2)": -14.6, "CCSD(T)": -14.2}, {"member": "NbCl4", "note": "In ωB97M-V at 300 °C the fastest is NbCl4 → NbCl3 + Cl, which has only a ceiling. It's for single molecules, with no oligomer counted.", "ωB97M-V": -19.4, "PBE0-D3(BJ)": -19.9, "r²SCAN-D4": -21.0, "ωB97M(2)": -19.7, "CCSD(T)": -19.1}, {"member": "NbF4", "note": "In ωB97M-V at 300 °C the fastest is NbF4 → NbF3 + F, which has only a ceiling. It's for single molecules, with no oligomer counted. Its own record has doubts.", "ωB97M-V": -33.2, "PBE0-D3(BJ)": -32.4, "r²SCAN-D4": -34.4, "ωB97M(2)": -33.1, "CCSD(T)": -32.9}, {"member": "NbI4", "note": "In ωB97M-V at 300 °C the fastest is NbI4 → NbI3 + I, which has only a ceiling. It's for single molecules, with no oligomer counted. Its own record has doubts.", "ωB97M-V": -6.9, "PBE0-D3(BJ)": -9.0, "r²SCAN-D4": -9.4, "ωB97M(2)": -9.5, "CCSD(T)": -9.0}], "agreement": {"margin": 0.5, "all methods": {"on_each_member's_sign": {"agree": 4, "disagree": 0}, "on_each_pair's_order": {"agree": 6, "disagree": 0}}, "PBE0-D3(BJ) against ωB97M-V": {"on_each_member's_sign": {"agree": 4, "disagree": 0}, "on_each_pair's_order": {"agree": 6, "disagree": 0}, "mean_difference": -0.825, "mean_absolute_difference_as_percent_of_the_mean_size": 6.8, "mean_absolute_difference_in_changes_between_members_as_percent_of_their_mean_size": 11.4}, "r²SCAN-D4 against ωB97M-V": {"on_each_member's_sign": {"agree": 4, "disagree": 0}, "on_each_pair's_order": {"agree": 6, "disagree": 0}, "mean_difference": -1.95, "mean_absolute_difference_as_percent_of_the_mean_size": 10.8, "mean_absolute_difference_in_changes_between_members_as_percent_of_their_mean_size": 5.6}, "ωB97M(2) against ωB97M-V": {"on_each_member's_sign": {"agree": 4, "disagree": 0}, "on_each_pair's_order": {"agree": 6, "disagree": 0}, "mean_difference": -1.1, "mean_absolute_difference_as_percent_of_the_mean_size": 6.3, "mean_absolute_difference_in_changes_between_members_as_percent_of_their_mean_size": 11.0}, "CCSD(T) against ωB97M-V": {"on_each_member's_sign": {"agree": 4, "disagree": 0}, "on_each_pair's_order": {"agree": 6, "disagree": 0}, "mean_difference": -0.675, "mean_absolute_difference_as_percent_of_the_mean_size": 5.4, "mean_absolute_difference_in_changes_between_members_as_percent_of_their_mean_size": 10.2}}}]}